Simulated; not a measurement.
{"formula": "La2Ni4SnAs3", "space_group": "P-4m2", "property": "Bader charges", "method": {"name": "r²SCAN, with Bader's analysis of the density", "program": "our DFT code", "known_error": "In our tests on over 100 crystals, our DFT code's and VASP's mean charges of an element differed by 0.01 e in the median, and by about 0.3 e at most, in perchlorates, where our DFT code's match a calculation with all the electrons."}, "notes": ["Sites are numbered by element in the order of the structure's list, and are given only where an element's atoms differ by 0.05 e or more.", "A Bader charge is not an oxidation state: in a salt it's usually smaller, and in an alloy it also counts how the atoms share the space.", "Our own script averages the atoms' charges, and gives any maximum of the density on a bond between two like atoms of a non-metal or metalloid to those atoms.", "Electrons between the atoms, as in an electride, count as an atom's unless the density has a maximum there.", "The values leave out spin–orbit coupling."], "structure": {"cell": {"a": 4.242, "c": 9.869}, "sites": [["La", "2g", 0, 0.5, 0.2337], ["Ni", "1a", 0, 0, 0], ["Ni", "1b", 0.5, 0.5, 0], ["Ni", "2g", 0, 0.5, 0.6355], ["Sn", "1c", 0.5, 0.5, 0.5], ["As", "1d", 0, 0, 0.5], ["As", "2g", 0, 0.5, 0.8766]], "relaxed_in": "r²SCAN", "starting_structure": "a calculated one from the Alexandria database"}, "values": {"mean_charges_e": {"La": 1.54, "Ni": -0.25, "Sn": 0.13, "As": -0.74}, "charges_of_unlike_sites_e": {"Ni1": -0.12, "Ni2": -0.11, "Ni3": -0.38, "As1": -0.62, "As2": -0.81}, "mean_basin_volumes_Å3": {"La": 20.8, "Ni": 14.0, "Sn": 19.9, "As": 20.1}}, "ground_state": {"method": "r²SCAN", "program": "our DFT code", "energy_above_hull_meV_per_atom": 71, "magnetic_order": "none"}, "run_times": {"this_property": ["Our DFT code, r²SCAN single point with Bader charges (10 atoms, 486 k-points): 44 s on 4 vCPUs (AMD EPYC)."]}}